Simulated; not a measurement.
{"material": "amorphous C₅₅H₃₅Si₁₀ at 2.283 g/cm³", "nominal_atomic_percent": {"C": 55.0, "H": 35.0, "Si": 10.0}, "how_its_cells_were_made": "Learned potentials (NEPs) cooled 6 melts of about 132 atoms (starting temperature 4000 K) at 8.8 to 35 K/ps, at the stated density. Of several coolings of each, the amorphous one of lowest energy was annealed by the learned potential PET-MAD. The amorphous ones were 6 from NEP89. VASP, in r²SCAN+rVV10 without spin, then relaxed each glass's atoms at 0 K. Springs hindered gas molecules from forming while it was hot. The density is an input. So fast a quench leaves far more dangling bonds than a real film has, and the composition may really crystallise or unmix.", "cell": "Number 2 of 6. One cell's values scatter about the glass's.", "atoms_in_the_cell": {"C": 72, "H": 46, "Si": 13}, "structure": {"method": "A learned potential's quench, last relaxed in r²SCAN+rVV10 by our DFT code.", "cubic_cell_side_angstrom": 9.755, "positions_angstrom": {"C": [[6.69, 8.8, 7.52], [4.33, 3.63, 7.17], [7.69, 1.75, 0.01], [7.28, 8.46, 2.07], [2.2, 3.26, 3.82], [0.04, 9.69, 2.87], [7.89, 4.04, 3.98], [6.74, 8.14, 0.68], [7.93, 8.07, 7.24], [3.88, 1.39, 5.1], [2.15, 6.41, 0.76], [5.65, 0.11, 3.95], [7.2, 5.76, 1.36], [0.8, 0.39, 1.84], [6.72, 0.29, 8.04], [1.55, 2.6, 0.91], [5.66, 4.62, 3.06], [9.18, 8.87, 7.57], [8.09, 7.56, 5.82], [8.96, 0.89, 3.68], [4.94, 0.32, 5.26], [8.44, 6.37, 1.92], [3.09, 7.43, 0.55], [1.77, 1.95, 3.3], [5.29, 8.47, 0.73], [0.81, 6.79, 0.82], [8.82, 2.48, 0.42], [4.66, 9.68, 0.56], [2.48, 5.1, 1.2], [5.6, 5.34, 6.03], [5.9, 2.52, 4.18], [0.4, 8.09, 0.26], [0.43, 2.18, 9.64], [5.03, 1.39, 0.27], [8.97, 4.97, 7.65], [3.18, 5.28, 5.74], [4.47, 7.07, 4.76], [7.88, 0.79, 8.72], [9.1, 0.23, 8.45], [6.47, 3.78, 3.69], [1.35, 1.71, 2.05], [2.12, 6.74, 4.01], [0.13, 4.53, 1.2], [0.11, 3.19, 6.1], [4.36, 4.74, 6.28], [4.73, 6.14, 1.58], [6.38, 2.15, 0.45], [8.7, 3.75, 0.98], [6.32, 3.5, 0.76], [4.42, 7.29, 0.93], [3.66, 3.37, 3.67], [4.44, 2.54, 4.39], [0.1, 6.07, 7.14], [9.3, 6.59, 5.77], [1.44, 4.09, 1.16], [8.97, 3.73, 7.16], [6.99, 6.71, 0.19], [3.76, 5.12, 1.85], [5.93, 1.37, 3.18], [5.44, 8.05, 7.48], [5.72, 3.11, 7.56], [0.56, 0.74, 9.15], [9.67, 5.9, 1.38], [9.64, 8.22, 3.03], [8.42, 7.62, 2.45], [7.42, 4.32, 0.98], [5.68, 6.45, 5.27], [3.23, 6.32, 4.86], [1.06, 9.47, 0.53], [4.28, 4.32, 2.86], [6.96, 7.07, 4.92], [5.99, 5.85, 2.3]], "H": [[6.34, 2.98, 6.67], [9.09, 8.23, 0.4], [1.07, 5.62, 6.92], [6.21, 6.36, 9.27], [1.66, 4.09, 3.38], [2.26, 4.76, 5.89], [6.27, 3.77, 8.23], [7.99, 4.14, 5.07], [4.23, 5.48, 8.98], [8.28, 3.02, 7.62], [5.15, 1.54, 2.46], [6.44, 8.38, 2.73], [8.26, 5.17, 8.44], [6.51, 4.92, 6.44], [7.24, 8.82, 0.01], [3.0, 9.34, 3.31], [6.6, 9.42, 4.22], [6.7, 7.9, 4.3], [1.62, 5.86, 3.58], [6.86, 1.31, 2.63], [9.01, 5.7, 5.23], [6.45, 2.2, 5.07], [2.51, 7.31, 3.17], [0.53, 2.83, 8.76], [8.27, 4.94, 3.51], [5.6, 6.98, 7.5], [7.93, 6.69, 9.4], [7.94, 1.34, 6.08], [0.28, 3.93, 5.32], [4.87, 8.28, 8.37], [8.38, 8.48, 5.29], [0.72, 7.81, 2.49], [7.57, 9.5, 2.07], [5.72, 0.64, 5.96], [7.86, 7.15, 7.83], [7.45, 6.38, 4.24], [5.08, 9.19, 3.31], [5.34, 3.94, 0.85], [6.18, 6.66, 2.97], [8.71, 1.7, 3.01], [1.1, 3.0, 6.55], [2.01, 3.27, 4.88], [8.54, 3.24, 3.67], [4.58, 7.58, 3.8], [8.04, 0.35, 3.89], [2.05, 4.58, 8.22]], "Si": [[0.89, 9.51, 5.98], [3.3, 2.24, 0.08], [5.29, 1.4, 8.17], [3.48, 2.0, 6.78], [2.9, 9.17, 0.2], [4.34, 8.49, 6.07], [2.16, 0.92, 8.18], [2.47, 8.53, 7.35], [9.27, 1.49, 5.46], [0.58, 7.61, 8.17], [0.64, 7.66, 4.7], [2.37, 0.54, 4.3], [3.42, 4.27, 8.7]]}}, "density": {"method": "It's an input.", "g_per_cm3": 2.28}, "pressure": {"method": "The static pressure at that density, in r²SCAN+rVV10 by our DFT code.", "known_error": "It was within 1.5 GPa of VASP's in 19 films. It depends on the quench, and isn't a prediction of a deposited film's stress.", "caution": "Some of these results are doubtful; see the notes after them.", "gpa": 13.6, "notes_on_the_results": {"caution": ["At this density the quenched network is strongly compressed, so the values below aren't those of a film that is free of stress."]}}, "thermal_conductivity": {"method": "Calculated by the harmonic theory of Allen and Feldman, in r²SCAN+rVV10 without spin, by our plane-wave PAW DFT code. That relaxed the cell's atoms again at its volume, to 0.003 eV/Å, and found its force constants by perturbation theory, at 500 eV and the k-point (¼, ¼, ¼). They were interpolated to 4×4×4 wavevectors. The long-ranged forces of the Born charges are left out in this cell, where the filled and empty levels at that k-point, which may be a defect's, lie within 0.5 eV, and the levels there are smeared by 0.05 eV. A mode's diffusivity sums its couplings to the others by the heat flux, and we gave that sum's delta function a Gaussian's standard deviation of 2.4 meV, which is four spacings of the lower half of the modes. The modes have Bose–Einstein statistics, and the structure is frozen at every temperature. Anharmonicity, the long free paths of sound waves, any electrons' heat and a film's interfaces are left out.", "known_error": "It failed its check, and can read far too low. For 17 films of silicon nitride, silicon and carbon at room temperature, it gave a median 0.7 of the measured value, and 0.4 to 1.0 for eight in ten. It told them apart no better than one constant does. Hydrogenated silicon came out at a third of the measured value, and a bulk diamond-like carbon at under a tenth. Three carbon films read 0.8 to 1.5 at room temperature, and 0.4 to 0.9 at 100 K.", "at_300_k_w_per_m_k": 1.11, "along_x_y_and_z_at_300_k_w_per_m_k": [1.22, 1.43, 0.694], "by_temperature_w_per_m_k": {"100 K": 0.402, "150 K": 0.636, "200 K": 0.829, "250 K": 0.986, "300 K": 1.11, "400 K": 1.3, "500 K": 1.42, "600 K": 1.5}}, "run_times": ["r²SCAN+rVV10 relaxation, perturbation theory and Allen–Feldman sums in our DFT code (131 atoms): 511 s on 16 vCPUs (AMD EPYC)."]}